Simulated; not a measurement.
{"formula": "Fr3MnF6", "space_group": "I4/mmm", "property": "refractive index and optical absorption", "method": {"name": "r²SCAN+U by independent particles, moved to HSE06's gap, without excitons, local fields, phonons or spin–orbit coupling", "program": "dft", "known_error": "We have no test on magnets, and in our tests on 54 other crystals with direct gaps over 1.2 eV, it missed the refractive index measured below the gap by 3% on average."}, "notes": ["The onsets share the error of HSE06's gap. In our tests on 44 magnetic insulators of 3d metals, HSE06 missed the measured gap, mostly an edge of absorption, by 0.7 eV on average, and was usually too wide.", "Coordinates of k are in the reciprocal axes of the conventional cell.", "The remaining notes are on the crystal's structure and ground state.", "Nearly all the compounds of Fr from which the hull is built are copies of like elements' compounds, so a missing competing phase is likelier than usual.", "In our tests on five chlorides and bromides, the gap in r²SCAN with a U was up to 1.5 eV too narrow. We have tested no fluoride, whose gap may be several eV too narrow.", "r²SCAN+U can choose the wrong magnetic order, or give one to a crystal that really has none.", "With a U, an order of the d orbitals can distort a crystal far more than it really does."], "caution": "Some of these results are doubtful; see the notes after them.", "values": {"refractive_index_at_long_wavelengths": 1.56, "electronic_permittivity": 2.44, "refractive_index_at_589_nm": 1.57, "refractive_index_at_589_nm_by_polarisation": {"across c": 1.59, "along c": 1.55}, "birefringence_at_long_wavelengths": 0.039, "birefringence_at_589_nm": 0.043, "abbe_number": 63, "onset_of_direct_absorption_at_1_per_μm_eV": 3.6, "onset_above_band_gap_eV": 0.17, "onset_of_direct_absorption_at_10_per_μm_eV": 6.83, "direct_absorption_at_589_nm_per_μm": 0, "efficiency_of_an_ideal_solar_cell_0.5_μm_thick_by_direct_absorption_percent": 0.5}, "structure": {"cell": {"a": 6.704, "c": 9.946}, "sites": [["Fr", "2a", 0, 0, 0], ["Fr", "4d", 0, 0.5, 0.25], ["Mn", "2b", 0, 0, 0.5], ["F", "4e", 0, 0, 0.2885], ["F", "8h", 0.3025, 0.3025, 0]], "relaxed_in": "r²SCAN+U (U = 1.7 eV on Mn)", "starting_structure": "a guess, made by putting other elements into another crystal's structure, with its cell estimated from like compounds, by learned potentials and a fit to DFT's volumes"}, "ground_state": {"method": "r²SCAN+U", "program": "dft", "energy_above_hull_meV_per_atom": 13, "magnetic_order": "ferromagnetic", "kind_of_order_is_decided_in_this_method": false}, "notes_on_the_results": {"notes": ["Every transition is moved up by 1.80 eV, which makes the least direct gap 3.52 eV, as in HSE06. The band gap in HSE06 is 3.43 eV, and without phonons nothing is absorbed between the two.", "The transition across r²SCAN+U's least direct gap, at the zone-boundary point k = (0.5, 0.5, 0.5), is forbidden or nearly so: its Kane energy 2|p|²/m is under 0.01 eV. No transition at that point up to 3.0 eV higher has a mean Kane energy of 1 eV.", "Some polarisation reaches 1 per μm at 3.57 eV, but from 3.82 to 5.94 eV none does, and only at 7.13 eV do they all. By axis, it is first reached at 3.57 eV across c and 7.13 eV along c. In between, the strongest absorption falls back to 0.00 per μm, at 4.02 eV.", "Up to 11 eV, the mean ε₂, smoothed by 0.1 eV, has 6 peaks, of which the lowest in energy and the most prominent are 0.18 at 6.2 eV, 0.96 at 7.0 eV, 1.5 at 9.4 eV and 1.2 at 10.3 eV.", "The shift exceeds the gap that it corrects, so the strength of the absorption near the edge is uncertain. Where that absorption is strong, the index is uncertain too, even at long wavelengths. In a magnet one shift for all transitions is crude, and those within an ion's own shell, which colour many such crystals, are missing.", "A weaker band lies below the main absorption, and the onset at 1 per μm may be either's.", "The remaining notes are on the crystal's structure and ground state.", "The crystal's relaxation began in space group Fm-3m with 10 atoms in the primitive cell, and didn't keep that symmetry.", "Another structure of this formula, one built by analogy in space group P2_1/c, lies 5 meV per atom below the crystal.", "The magnetic order is undecided, since the lowest states are too close to rank with confidence.", "The gap depends on the order: in r²SCAN+U and on the same k-points, another state, with opposed spins and no net moment, has a gap that is 0.24 eV wider."]}, "run_times": {"this_property": ["HSE06 single point with band energies (10 atoms, 3×3×3 k-mesh, bands at 5 k-points, spin-polarised): 72 s on 16 vCPUs (Intel Xeon).", "r²SCAN+U single point with independent-particle optics, 2 runs (10 atoms, 6×6×6 k-mesh, spin-polarised): 87 s (1 k-point for the optics, 23 empty bands) and 14 min (48 empty bands, k·p interpolation between the k-points) on 4 vCPUs (Intel Xeon).", "Together these used 82 vCPU-minutes."]}}